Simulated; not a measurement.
{"formula": "V2O5", "space_group": "Pmmn", "property": "point defect", "of": {"defect": "O vacancy", "site": ["O", "4e", 0.25, 0.1032, 0.4852]}, "method": {"name": "r²SCAN+rVV10 supercell at one k-point, searched from several starting structures in PBEsol, corrected for its size, and set against HSE06's band edges", "program": "VASP 6.6.1, with our DFT code for the band edges and the permittivity, and pydefect 0.10.1 for the correction", "known_error": "Seven anion vacancies' levels were 0.6 eV from measured ones on average; formation energies were 0.5 eV off for Schottky and Frenkel pairs, nearly all in halides, and a like calculation of neutral oxygen vacancies was 0.8 eV off."}, "notes": ["Only the nearest neighbours are listed, so longer bonds may be left out. In such a compound of V, HSE06's gap may be too wide as well as too narrow, and the levels' depths err with it. The edges' error also passes into the formation energies of charged states, and of those with a shallow or localised carrier.", "The remaining notes are on the crystal's structure and ground state.", "A real form can lie above another if it is made at high pressure or temperature. DFT can also misrank two forms, as r²SCAN puts rutile above anatase, and hcp Co above bcc.", "In our tests on thirteen oxides of pentavalent V, the gap in r²SCAN was from 13% narrower than the measured one to 30% wider, and more often wider."], "caution": "Some of these results are doubtful; see the notes after them.", "structure": {"origin_choice": 2, "cell": {"a": 3.535, "b": 11.564, "c": 4.222}, "sites": [["V", "4e", 0.25, 0.1018, 0.1118], ["O", "2a", 0.25, 0.25, 1.0064], ["O", "4e", 0.25, 0.1032, 0.4852], ["O", "4e", 0.25, 0.5687, 0.9962]], "relaxed_in": "r²SCAN+rVV10", "starting_structure": "a measured one from the Crystallography Open Database"}, "values": {"host_band_gap_eV": 3.26, "stable_charges": [2, 1, 0], "further_charges_may_be_stable": true, "transition_levels": [{"charges": "+2/+1", "above_valence_band_eV": 2.47, "below_conduction_band_eV": 0.79, "kind": "electron localised at the defect"}, {"charges": "+1/0", "above_valence_band_eV": null, "below_conduction_band_eV": null}], "formation_energy_with_fermi_level_at_valence_band_top_eV": {"+2": -3.96, "+1": -1.49, "0": null}, "formation_energy_with_fermi_level_in_mid_gap_eV": -0.69, "growth_for_these_energies": {"favours_the_defect": "most", "chemical_potentials_from_elements_at_0_K_eV": {"O": -1.1}, "in_equilibrium_with": ["solid V₃O₇ from the Materials Project"]}, "unpaired_electrons": {"+2": 0, "+1": 1}, "capture_of_a_carrier": {"charge_before": 1, "captures": "hole", "zero_phonon_line_eV": 2.47, "relaxation_energy_eV": 0.63, "mean_phonon_energy_meV": 94, "huang_rhys_factor": 6.7, "classical_barrier_to_nonradiative_capture_eV": 1.34, "emission_peak_if_radiative_eV": 1.84, "emission_width_at_300_K_eV": 0.59}}, "ground_state": {"method": "r²SCAN+rVV10", "program": "our DFT code", "energy_above_hull_meV_per_atom": 13, "magnetic_order": "none"}, "notes_on_the_results": {"notes": ["Charges from +2 to 0 were calculated, in a supercell of 112 atoms whose images lie 11.0 Å apart. There, at one mean-value k-point, away from Γ, VASP relaxed six defect structures with PBEsol, and then, with r²SCAN+rVV10, the best at each charge that the defect held. A relaxation stops, often at its first step in the second functional, once it is predicted to gain under 4 meV more in the first or 8 meV in the second, and that gain is counted. One that runs out of steps may have up to 50 meV left. The size correction (after Kumagai and Oba) uses a static permittivity of 5 to 27 by axis. Of three sites it is on the one that is lowest at a charge of +2, by 0.05 and 2.22 eV in PBEsol. Its other charges were started only there, and on another site its levels may differ.", "Aligned by the mean electrostatic potential, HSE06's valence-band top lies 0.66 eV below r²SCAN+rVV10's, and its conduction-band bottom 0.59 eV above r²SCAN+rVV10's, whose gap is 2.01 eV with the supercell's settings. Unless it is said below, a deep level stays put while those edges move, so its depth changes by that edge's shift.", "At the level (+2/+1) the electron is localised on a single V (one with 6 O neighbours). Its energy is taken from the orbital that it fills, in the distorted cell with that orbital empty, since r²SCAN would spread it out, and moves with the conduction-band bottom from r²SCAN to HSE06. The level (+1/0) isn't given: a further electron may well be held like the one before it, but this method can't show how deeply. It isn't known whether the defect can turn negative.", "At a charge of +2, one V atom nearby moves 1.0 Å away from the site, and then has 5 O at 1.71 to 1.99 Å. At a charge of +1 the defect has the localised electron. 68% of its orbital is on one V. The V's 6 bonds to O, of 1.69 to 2.18 Å, change by between −0.08 and +0.10 Å.", "At a charge of +1 the defect can capture a hole from the valence-band top, which frees 2.47 eV. The atoms then move, by 1.5 amu^½ Å in mass-weighted distance, and give 0.63 eV to phonons, so the emission peaks at 1.84 eV. Of that relaxation, 0.32 eV is the correction for the cell's size, mostly for the ions' polarisation beyond it. The motion and its forces are only those within the cell. By the forces that set off that motion, the phonons' mean energy is 94 meV, and so the Huang–Rhys factor is 6.7. That makes the band 0.57 eV wide at half its height in the cold, and 0.59 eV at 300 K. The two states' parabolas cross 1.3 eV up, which is the classical barrier to capture without light. Any error in HSE06's gap passes into these energies. Stiff modes rule the phonons' mean energy, so the Huang–Rhys factor is a lower bound. The hole is taken from its band's edge, though by this method it first traps itself in this crystal, by 0.38 eV, which would lower the zero-phonon line by as much. In our tests in GaN, this method's emission peaks were 0.15 to 0.9 eV too low.", "These numbers aren't settled, and are only for information. With the Fermi level at the valence-band top, the formation energy came out at 1.61 eV or less at a charge of 0. A bound isn't a run's energy, but that of the next charge with a weakly bound carrier added.", "O₂ is taken as no richer than at 1000 K and 1 bar, and all else is at 0 K. With the Fermi level less than 1.98 eV above the valence-band top its energy is below zero, so it would form until it had pushed the Fermi level back.", "The remaining notes are on the crystal's structure and ground state.", "The crystal lies 13 meV per atom above another structure of this formula, one from our own calculations in space group P4/n."]}, "run_times": {"this_property": ["Our DFT code, r²SCAN single point, 2 runs (14 atoms): 7 s (48 k-points) and 10 s (224 k-points) on 4 vCPUs.", "Our DFT code, r²SCAN single point with band energies (14 atoms, 48 k-points, bands at 97 k-points): 6 s on 16 vCPUs (AMD EPYC).", "Our DFT code, r²SCAN single point with band energies, 3 runs (14 atoms): from 6 s (48 k-points, bands at 8 k-points) to 9 s (48 k-points, bands at 31 k-points) on 4 vCPUs (Intel Xeon), summing to 23 s.", "Our DFT code, HSE06 single point with band energies (14 atoms, 64 k-points, bands at 3 k-points): 33 s on 16 vCPUs (AMD EPYC).", "Our DFT code, r²SCAN DFPT Γ-point phonons, permittivity and Born charges with their ground state (14 atoms, 100 k-points, further k-points of its own for the field's response): 23 s on 16 vCPUs (AMD EPYC).", "pydefect, finite-size charge corrections, 12 runs: 2 to 8 s each on 4 vCPUs, summing to 46 s.", "Its runs, timed or not, include those on the perfect crystal, and any on an element, but not those behind its hull of competing phases."]}}